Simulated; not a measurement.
{"formula": "Rb2CuV2O4(PO4)2", "space_group": "P2_1/c", "property": "effective masses", "method": {"name": "r²SCAN without spin–orbit coupling or phonons, as the bare bands' conductivity masses, averaged over each edge's carriers at 300 K", "program": "The DFT code and BoltzTraP2 26.3.1", "known_error": "We have no test on magnets or on bands as narrow as its electrons' and holes', whose masses depend strongly on the functional, and whose real carriers often hop as small polarons."}, "notes": ["A carrier's mass is the harmonic mean over directions.", "The distance to the next band is the least at one k-point, among the states within 0.1 eV of the edge.", "A density-of-states mass is that of one band with both spins which would hold as many carriers.", "The moments are held in their order, which a real crystal may have lost at 300 K. Another order, even of nearly the same energy, can halve or double a heavy mass.", "Values are capped at 50 mₑ. A heavier mass is only rough, and the interpolation's noise can make it far too light.", "Coordinates of k are in the reciprocal axes of the conventional cell.", "The remaining notes are on the crystal's structure and ground state.", "r²SCAN can choose the wrong magnetic order, or give one to a crystal that really has none."], "caution": "Some of these results are doubtful; see the notes after them.", "structure": {"cell": {"a": 4.965, "b": 11.406, "c": 9.558, "beta": 94.31}, "sites": [["Rb", "4e", 0.07, 0.1335, 0.3923], ["Cu", "2a", 0, 0, 0], ["V", "4e", 0.4442, 0.6106, 0.7534], ["P", "4e", 0.4878, 0.6407, 0.4223], ["O", "4e", 0.1279, 0.6203, 0.7814], ["O", "4e", 0.1871, 0.6144, 0.3966], ["O", "4e", 0.3368, 0.0332, 0.1156], ["O", "4e", 0.4083, 0.0181, 0.6374], ["O", "4e", 0.4324, 0.1715, 0.923], ["O", "4e", 0.4289, 0.2429, 0.1692]], "relaxed_in": "r²SCAN", "starting_structure": "a measured one from the Crystallography Open Database"}, "values": {"electron_mass_mₑ": 31, "electron_masses_by_direction_mₑ": {"along a": 11, "along b": "over 50", "normal to the ab plane": "over 50"}, "electron_density_of_states_mass_mₑ": 11, "effective_density_of_conduction_states_at_300_K_per_cm3": 8.8e+20, "conduction_bottom_at": "zone-boundary point k = (0.5, 0, 0)", "distance_to_the_next_conduction_band_of_its_spin_eV": 0.0, "distance_to_the_conduction_bottom_of_the_other_spin_eV": 1.04, "hole_mass_mₑ": 13, "hole_masses_by_direction_mₑ": {"normal to the bc plane": 5.1, "along b": 39, "along c": "over 50"}, "hole_density_of_states_mass_mₑ": 6.7, "effective_density_of_valence_states_at_300_K_per_cm3": 4.3e+20, "valence_top_at": "zone-boundary point k = (0.5, 0, 0)", "distance_to_the_next_valence_band_of_its_spin_eV": 0.0, "distance_to_the_valence_top_of_the_other_spin_eV": 0.34}, "ground_state": {"method": "r²SCAN", "program": "dft", "energy_above_hull_meV_per_atom": 0, "magnetic_order": "ferromagnetic", "kind_of_order_is_decided_in_this_method": false}, "notes_on_the_results": {"notes": ["Electrons, whose edge lies at the zone-boundary point k = (0.5, 0, 0): 11.2 mₑ along a, 200 along b and 260 normal to the ab plane, with a harmonic mean of 30.7. Their density-of-states mass, that of one band with both spins which would hold as many carriers as all their valleys do, is 10.7 mₑ. At the edge's own wavevector, the next band of its spin lies 0.02 eV higher. Among the states within 0.1 eV of the edge, that vertical distance falls to zero. The other spin's edge lies about 1.04 eV higher.", "Holes, whose edge lies at the zone-boundary point k = (0.5, 0, 0): 5.11 mₑ normal to the bc plane, 39.0 along b and 61 along c, with a harmonic mean of 12.6. Their density-of-states mass, that of one band with both spins which would hold as many carriers as all their valleys do, is 6.67 mₑ. At the edge's own wavevector, the next band of its spin lies 0.05 eV lower. Among the states within 0.1 eV of the edge, that vertical distance falls to zero. The other spin's edge lies about 0.34 eV lower.", "The gap of these bands, 1.89 eV, is well under HSE06's, 4.15, but HSE06 can overstate the gaps of such compounds, so either may be the nearer.", "The remaining notes are on the crystal's structure and ground state.", "The magnetic order is undecided, since the lowest states are too close to rank with confidence.", "Without a U, the gap in r²SCAN of a compound with moments on an open d shell can be several times too narrow."]}, "run_times": {"this_property": ["r²SCAN single point with band energies, 4 runs (38 atoms, 96 k-points, spin-polarised): from 77 s (bands at 38 k-points) to 3.7 min (bands at 320 k-points) on 16 vCPUs (AMD EPYC), summing to 9.4 min.", "BoltzTraP2, band interpolation and Boltzmann transport (38 atoms, 10 bands, 130 irreducible k-points): 5 s on 4 vCPUs (AMD EPYC).", "Together these used 2.5 vCPU-hours."]}}